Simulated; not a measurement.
{"formula": "Ba3FeSb2O9", "space_group": "C2/m", "property": "band gap", "method": {"name": "HSE06, without phonons or spin–orbit coupling", "program": "dft", "known_error": "In our tests HSE06 left no gap in two magnets that are measured to have one of about 1 eV or more."}, "notes": ["The calculation keeps the crystal's symmetry, so it could miss a gap that needs orbitals or charges to order, or atoms to pair.", "The remaining notes are on the crystal's structure and ground state.", "r²SCAN+U can choose the wrong magnetic order, or give one to a crystal that really has none.", "With a U, an order of the d orbitals can distort a crystal far more than it really does."], "caution": "The crystal's structure or ground state is in some doubt; see the notes after the results.", "values": {"band_gap_eV": 0.0, "sizes_of_the_largest_moments_within_atomic_spheres_μB": {"Fe": 3.45}}, "structure": {"cell": {"a": 9.984, "b": 5.827, "c": 7.146, "beta": 91.21}, "sites": [["Ba", "2a", 0, 0, 0], ["Ba", "4i", 0.3345, 0, 0.3441], ["Fe", "2c", 0, 0, 0.5], ["Sb", "4i", 0.3315, 0, 0.8292], ["O", "2b", 0, 0.5, 0], ["O", "4e", 0.25, 0.25, 0], ["O", "4i", 0.1654, 0, 0.6781], ["O", "8j", 0.09, 0.2586, 0.3211]], "relaxed_in": "r²SCAN+U (U = 2.5 eV on Fe)", "starting_structure": "a calculated one from the Alexandria database"}, "ground_state": {"method": "r²SCAN+U", "program": "dft", "energy_above_hull_meV_per_atom": 13, "band_gap_eV": 0.0, "band_gap_with_spin_orbit_eV": 0.0, "magnetic_order": "antiferromagnetic"}, "notes_on_the_results": {"notes": ["The bands touch, cross or nearly do, so any gap is under 0.05 eV.", "The band edges aren't followed once the gap has closed, so how far the bands overlap or have crossed is unknown.", "The remaining notes are on the crystal's structure and ground state.", "The crystal's relaxation began in space group P-3m1 with 15 atoms in the primitive cell, and didn't keep that symmetry.", "The ground state's Fermi level lies about 0.5 eV above a gap of about 0.9 eV, with 2 electrons between them for every 30 atoms.", "The crystal comes out as a metal with its U, which suits insulators: a U favours moments, and an order of charges or orbitals that would open a gap can be missed."]}, "run_times": {"this_property": ["HSE06 single point with band energies, 2 runs (30 atoms, 45 k-points, bands at 10 k-points, spin-polarised): 26 to 37 min each on 32 vCPUs (AMD EPYC).", "PBEsol+U single point, 2 runs (30 atoms, 8 k-points, spin-polarised): 18 to 40 s each on 4 vCPUs (AMD EPYC).", "PBEsol+U search for the lowest filling of the orbitals (30 atoms, 8 k-points, spin-polarised, light settings): 1.7 min on 4 vCPUs (AMD EPYC).", "Together these used 34 vCPU-hours."]}}